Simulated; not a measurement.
{"formula": "Ta2O3(SeO4)2", "space_group": "R-3m", "property": "surface energy and band edges", "of": {"face": "(0 0 0 1)", "termination": "O, with Se at 1.59 Å beneath it as cut"}, "method": {"name": "r²SCAN+rVV10 on a slab, with HSE06 for the band edges that are marked so", "program": "dft", "known_error": "In our tests on ten faces, ionisation energies were on average 0.4 eV off in HSE06 and 0.8 in r²SCAN, and up to 1.1 and 1.7 too low (MgO), and seven faces' affinities 0.3 and 0.4 eV off on average, and up to 0.9 and 1.2; the surface energy is untested."}, "notes": ["Layers, chains or molecules can stay where the learned potential left them, with forces under the limit, so the outer atoms' moves are unsure.", "The cut isn't flat, but goes round some atoms.", "The cut breaks no bond between nearest neighbours.", "The slab is bare and stoichiometric. A learned potential (PET-OMat) chose its cut and starting positions, from which r²SCAN+rVV10 relaxed it, with its middle held. A reconstruction may have been missed.", "The values leave out spin–orbit coupling.", "The remaining notes are on the crystal's structure and ground state.", "In a wide-gap oxide of Ti, V, Nb, Ta, Mo or W, the gap in r²SCAN+rVV10 is typically 0 to 15% below the measured edge of absorption, by our tests."], "values": {"surface_energy_J_per_m2": 0.27, "cleavage_energy_meV_per_A2": 34.2, "ionisation_energy_eV": 9.55, "electron_affinity_eV": 6.16, "ionisation_energy_hse06_eV": 10.39, "electron_affinity_hse06_eV": 5.94, "gap_at_face_eV": 3.39, "tensile_surface_stress_averaged_over_directions_N_per_m": 0.0, "outer_atoms_move_out_from_slab_middle_A": {"O": 0.01}}, "structure": {"cell": {"a": 5.44, "c": 24.887}, "sites": [["Ta", "6c", 0, 0, 0.1246], ["Se", "6c", 0, 0, 0.3822], ["O", "6c", 0, 0, 0.3184], ["O", "9d", 0.5, 0, 0.5], ["O", "18h", 0.1619, 0.8381, 0.5923]], "relaxed_in": "r²SCAN+rVV10", "starting_structure": "a calculated one, made by putting other elements into a structure from the Materials Project or the Crystallography Open Database and relaxing it with the learned potential PET-OMat", "slab": {"atoms": 45, "thickness_A": 24.9, "surface_cell": {"a": 5.44, "b": 5.44, "gamma": 120.0}}}, "ground_state": {"method": "r²SCAN+rVV10", "program": "dft", "energy_above_hull_meV_per_atom": 37, "magnetic_order": "none"}, "run_times": {"this_property": ["The learned potential PET-OMat, first guess at the structure, which DFT may not use (15 atoms): 8 s on 4 vCPUs (Intel Xeon).", "The learned potential PET-OMat, screening and relaxations of candidate slabs (at most 128 atoms, 13 faces): 24 min on 16 vCPUs (AMD EPYC).", "r²SCAN+rVV10 relaxation in a fixed cell, 2 runs (9 k-points, cell with vacuum): 13 s (30 atoms, 4 steps) and 21 s (45 atoms, 3 steps) on 16 vCPUs (Intel Xeon).", "r²SCAN+rVV10 single point, 3 runs: from 11 s (15 atoms, 48 k-points) to 23 s (30 atoms, 16 k-points, cell with vacuum) on 4 vCPUs (Intel Xeon), summing to 51 s.", "r²SCAN+rVV10 single point (45 atoms, 16 k-points, cell with vacuum): 15 s on 16 vCPUs (Intel Xeon).", "r²SCAN+rVV10 single point with band energies (45 atoms, 16 k-points, bands at 12 k-points, cell with vacuum): 29 s on 16 vCPUs (Intel Xeon).", "r²SCAN+rVV10 single point with band energies, 2 runs (15 atoms, bands at 1 k-point): 7 s (36 k-points) and 9 s (32 k-points) on 4 vCPUs (Intel Xeon).", "HSE06 single point with band energies (15 atoms, 36 k-points, bands at 1 k-point): 17 s on 16 vCPUs (AMD EPYC).", "HSE06 single point (30 atoms, 9 k-points, cell with vacuum): 32 s on 16 vCPUs (Intel Xeon).", "Together these used 7.0 vCPU-hours."]}}